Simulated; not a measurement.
{"formula": "Mg6AlSn", "space_group": "Amm2", "property": "relaxed structure and formation energy", "method": {"name": "r²SCAN", "program": "dft", "known_error": "On alloys and other crystals with few anions or none in our tests, it missed measured formation enthalpies by 0.05 eV per atom and volumes by 1.5% on average. Its competing phases and elements may have used any of our builds. Put on one zero, their energies agreed within 0.13 meV per atom in nine of ten, but about one magnetic run in fifty ended in another state."}, "notes": ["A learned potential took the relaxation's first steps, and DFT finished it. No distortion of lower symmetry was looked for, except any that an order of spins or orbitals brings, so the crystal may be unstable against one.", "The values with spin–orbit coupling rest on a further run, with no atom moved. All the others leave it out.", "The hull is built from a list of measured and predicted phases of these elements, in the same method. Most of those were relaxed by a learned potential and then loosely by DFT, which in a few left the potential's cell as it was.", "The states at the Fermi level are averaged over about 0.1 eV.", "A label such as Mg1 counts that element's sites, in the structure's order.", "The formation energy is relative to hcp Mg, fcc Al and grey Sn.", "The relaxed crystal is itself among the listed phases, one from the Materials Project.", "r²SCAN puts grey tin, the reference for Sn, about 0.1 eV per atom too far below white tin, the metal (against the real difference in Mehl et al., arXiv:2010.07168). So a metal's formation energy can be about 0.1 eV too high for each Sn atom, as our fit to measured intermetallics also finds, with a wide scatter. That changes its energy above the hull only where elemental Sn is a competing phase."], "values": {"formation_energy_eV_per_atom": -0.012, "energy_above_hull_meV_per_atom": 91, "cohesive_energy_eV_per_atom": 2.15, "band_gap_eV": 0.0, "states_at_fermi_level_per_eV_per_atom": 0.35, "unenhanced_sommerfeld_coefficient_mJ_per_K2_per_mol_of_atoms": 0.83, "density_g_per_cm3": 2.79, "volume_Å3_per_atom": 21.65, "magnetic_order": "none", "formation_energy_with_spin_orbit_eV_per_atom": -0.012, "band_gap_with_spin_orbit_eV": 0.0, "states_at_fermi_level_with_spin_orbit_per_eV_per_atom": 0.35, "dimensions_of_bonding": 3, "is_polar": true, "nearest_neighbours_Å": {"Mg–Mg": 3.06, "Mg–Al": 3.09, "Mg–Sn": 3.12}, "neighbours": {"Mg1": "10 Mg (2 at 3.06, 4 at 3.12 and 4 at 3.18 Å) and 2 Al at 3.09 Å [anticuboctahedron]", "Mg2": "10 Mg at 3.10 to 3.18 Å and 2 Sn at 3.12 Å [anticuboctahedron]", "Mg3": "8 Mg at 3.06 to 3.28 Å, 2 Al at 3.09 Å and 2 Sn at 3.14 Å [anticuboctahedron]", "Mg4": "2 Al at 3.11 and 3.13 Å, 8 Mg (6 at 3.12 and 2 at 3.18 Å) and 2 Sn at 3.12 and 3.13 Å [anticuboctahedron]", "Al": "10 Mg (6 at 3.09, 2 at 3.11 and 2 at 3.13 Å) and 2 Sn at 3.18 Å [anticuboctahedron]", "Sn": "10 Mg (4 at 3.12, 2 at 3.13 and 4 at 3.14 Å) and 2 Al at 3.18 Å [anticuboctahedron]"}, "lowest_mixture_of_other_formulas": [{"formula": "Mg2Sn", "space_group": "Fm-3m", "share_of_atoms": 0.375, "formation_energy_eV_per_atom": -0.26, "structure_is_from": "the Materials Project"}, {"formula": "Mg3Al2", "space_group": "P4_132", "share_of_atoms": 0.312, "formation_energy_eV_per_atom": -0.018, "structure_is_from": "OQMD"}, {"formula": "Mg", "share_of_atoms": 0.312}], "energy_above_that_mixture_meV_per_atom": 91}, "structure": {"cell": {"a": 5.067, "b": 6.362, "c": 10.747}, "sites": [["Mg", "2a", 0, 0, 0], ["Mg", "2a", 0, 0, 0.4971], ["Mg", "4d", 0, 0.2421, 0.2464], ["Mg", "4e", 0.5, 0.2497, 0.9162], ["Al", "2b", 0.5, 0, 0.165], ["Sn", "2b", 0.5, 0, 0.6666]], "relaxed_in": "r²SCAN", "before_relaxation": {"source": "a calculated one from the Alexandria database", "space_group": "Amm2", "cell": {"a": 5.001, "b": 6.54, "c": 10.815}, "sites": [["Mg", "2a", 0, 0, 0], ["Mg", "2a", 0, 0, 0.4964], ["Mg", "4d", 0, 0.2392, 0.2469], ["Mg", "4e", 0.5, 0.249, 0.917], ["Al", "2b", 0.5, 0, 0.165], ["Sn", "2b", 0.5, 0, 0.6666]]}}, "notes_on_the_results": {"notes": ["Another structure of this formula, one from Alexandria in space group P4/mmm, lies 54 meV per atom below the crystal. That structure has a formation energy of −0.066 eV per atom and 21.4 Å³ per atom, and is listed with 8 atoms in its primitive cell. On its own mesh of k-points, that structure's gap is zero in r²SCAN.", "No moments survive from a start with parallel spins."]}, "run_times": {"relaxation_and_ground_state": ["The learned potential PET-MAD, first guess at the structure, which DFT may not use (8 atoms): 9 s on 4 vCPUs (Intel Xeon).", "r²SCAN single point, 3 runs (8 atoms): from 18 s (75 k-points, spin-polarised) to 23 s (192 k-points, spin-polarised, light settings) on 4 vCPUs (Intel Xeon), summing to 62 s.", "r²SCAN relaxation, 3 runs (8 atoms): from 7 s (216 k-points, 7 steps) to 10 s (480 k-points, 5 steps) on 16 vCPUs (AMD EPYC), summing to 27 s.", "r²SCAN single point with band energies (8 atoms, 240 k-points, bands at 220 k-points): 6 s on 16 vCPUs (AMD EPYC).", "r²SCAN single point with density of states (8 atoms, 126 k-points, 1,008-point k-mesh for the density of states): 22 s on 16 vCPUs (Intel Xeon).", "r²SCAN+SOC single point with density of states (8 atoms, 126 k-points, 1,008-point k-mesh for the density of states): 24 s on 16 vCPUs (AMD EPYC).", "Together these used 26 vCPU-minutes."]}}